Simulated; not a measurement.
{"formula": "Co2FeO4", "space_group": "Imma", "property": "surface energy and band edges", "of": {"face": "(0 0 1)", "terminations": ["half a plane of Co, with 2 O at 0.88 Å beneath it as cut", "half a plane of Co, with Co2O4 at 1.05 Å beneath it as cut"]}, "method": {"name": "r²SCAN+U (U = 2.3 eV on Co and 2.5 eV on Fe) on a slab", "program": "dft", "known_error": "Magnets with a gap are untested, and on ten faces of other crystals ionisation energies were on average 0.8 eV too low in r²SCAN and 0.4 eV off in HSE06, and up to 1.7 and 1.1 too low. No slab in those tests had a U."}, "notes": ["The slab was started in the crystal's magnetic order, and no other was tried at the face.", "The band edges are the crystal's own, and leave out the face's states in the gap, which either side may hold.", "The moments are sizes, for each element's outermost atoms, however deep those lie. Each is within a sphere whose radius is about 0.4 of its atom's shortest bond, so a change in that bond at the face changes the value by that alone.", "The cut leaves half of one plane on each side, and a face that ends in a whole plane can have very different values.", "The cut breaks 11.7 Co–O (1.93 to 1.98 Å) and 5.8 Fe–O (2.02 to 2.03 Å) bonds per nm², for the two new faces together.", "The slab's two sides differ, so its energy and stress are their means, and any pair of numbers is in the order of the terminations.", "The slab is bare and stoichiometric. A learned potential (PET-OMat) chose its cut and starting positions, from which r²SCAN+U relaxed it, with its middle held. A reconstruction may have been missed.", "The remaining notes are on the crystal's structure and ground state.", "In our tests on oxides, the gap in r²SCAN with a U missed measured ones by 0.5 eV on average, and was about as often too wide as too narrow.", "r²SCAN+U can choose the wrong magnetic order, or give one to a crystal that really has none."], "caution": "Some of these results are doubtful; see the notes after them.", "structure": {"cell": {"a": 5.822, "b": 5.88, "c": 8.279}, "sites": [["Co", "4c", 0.25, 0.25, 0.25], ["Co", "4e", 0, 0.25, 0.6229], ["Fe", "4a", 0, 0, 0], ["O", "8h", 0, 0.0299, 0.2437], ["O", "8i", 0.2329, 0.25, 0.0171]], "relaxed_in": "r²SCAN+U (U = 2.3 eV on Co and 2.5 eV on Fe)", "starting_structure": "a calculated one from the Materials Project", "slab": {"atoms": 140, "thickness_A": 20.7, "surface_cell": {"a": 5.82, "b": 11.76, "gamma": 90.0}}}, "values": {"mean_surface_energy_J_per_m2": 1.4, "ionisation_energy_eV": [4.81, 5.14], "electron_affinity_eV": [3.43, 3.76], "empty_surface_states_below_conduction_bottom_eV": 0.22, "mean_tensile_surface_stress_averaged_over_directions_N_per_m": 1.8, "outer_atoms_move_out_from_slab_middle_A": [{"Co": -1.1}, {"Co": -0.62}], "moment_within_spheres_of_topmost_atoms_μB": [{"Co": 2.53, "Fe": 3.85}, {"Co": 2.52, "Fe": 3.94}], "their_moment_within_spheres_in_the_crystal_μB": [{"Co": 2.44, "Fe": 3.98}, {"Co": 2.44, "Fe": 3.98}]}, "ground_state": {"method": "r²SCAN+U", "program": "dft", "energy_above_hull_meV_per_atom": 29, "magnetic_order": "ferrimagnetic"}, "notes_on_the_results": {"notes": ["Those differ slightly, which adds to the error of any difference between the runs, and can by itself fail a check.", "Relaxing forms new Co–O bonds of 2.04 Å in place of severed ones.", "It moves Co atoms by up to 1.9 Å, so the values are of a face that has rearranged, and may no longer end as it was cut.", "A calculation of the band edges in HSE06 failed.", "In the slab's middle, the orbitals that have a U started from the crystal's own filling. Near its faces they went on from a thinner slab's, which had started from that too. The free atoms were slightly shaken. Some or all of the outer Co ions ended in another filling than the crystal's. The outer ions' other fillings weren't searched, and one may lie lower."]}, "run_times": {"this_property": ["The learned potential PET-OMat, first guess at the structure, which DFT may not use (14 atoms): 10 s on 4 vCPUs (AMD EPYC).", "The learned potential PET-OMat, screening and relaxations of candidate slabs, 3 runs (at most 96 atoms): from 2.2 min (1 face) to 7.0 min (12 faces) on 16 vCPUs (AMD EPYC), summing to 13 min.", "r²SCAN+U single point, 25 runs (spin-polarised): from 14 s (14 atoms, 225 k-points) to 86 min (70 atoms, 100 k-points, cell with vacuum) on 16 vCPUs, summing to 4.8 h.", "r²SCAN+U single point, 3 runs (14 atoms, 96 k-points, spin-polarised): 30 to 44 s each on 4 vCPUs (Intel Xeon), summing to 1.8 min.", "r²SCAN+U single point (140 atoms, 50 k-points, spin-polarised, cell with vacuum): 1.8 h on 32 vCPUs (Intel Xeon).", "r²SCAN+U relaxation in a fixed cell (42 atoms, 9 k-points, spin-polarised, cell with vacuum, 9 steps): 28 min on 16 vCPUs (AMD EPYC).", "r²SCAN+U relaxation in a fixed cell, 14 runs (spin-polarised): from 36 s (14 atoms, 96 k-points, 5 steps) to 34 min (70 atoms, 49 k-points, cell with vacuum, 5 steps) on 16 vCPUs, summing to 2.8 h.", "r²SCAN+U single point with band energies, 4 runs (spin-polarised, cell with vacuum): from 17 min (140 atoms, 15 k-points, bands at 22 k-points) to 42 min (140 atoms, 9 k-points, bands at 20 k-points) on 16 vCPUs, summing to 1.8 h.", "r²SCAN+U single point with band energies (14 atoms, 48 k-points, bands at 1 k-point, spin-polarised): 19 s on 4 vCPUs (Intel Xeon).", "HSE06 single point with band energies (14 atoms, 48 k-points, bands at 2 k-points, spin-polarised): 66 s on 16 vCPUs (Intel Xeon).", "HSE06 single point, with its SCF unconverged, 2 runs (42 atoms, 16 k-points, spin-polarised, cell with vacuum): 6.8 to 44 min each on 16 vCPUs.", "HSE06 single point, with its SCF unconverged, 5 runs (84 atoms, spin-polarised, cell with vacuum): from 43 min to 63 min (both of those: 6 k-points) on 32 vCPUs (Intel Xeon), summing to 4.2 h.", "HSE06 single point, unfinished (84 atoms, 4 k-points, spin-polarised, cell with vacuum): 5.0 h on 32 vCPUs (Intel Xeon).", "r²SCAN+U single point, with its SCF unconverged (70 atoms, 16 k-points, spin-polarised, cell with vacuum): 39 min on 16 vCPUs (AMD EPYC).", "r²SCAN+U single point, with its SCF unconverged, 2 runs (70 atoms, 100 k-points, spin-polarised, cell with vacuum): 3.4 to 6.1 h each on 32 vCPUs (Intel Xeon).", "r²SCAN+U single point (70 atoms, 16 k-points, spin-polarised, cell with vacuum): 2.0 h on 32 vCPUs (AMD EPYC).", "r²SCAN+U single point, out of memory (70 atoms, 100 k-points, spin-polarised, cell with vacuum): 18 s on 32 vCPUs (Intel Xeon).", "Together these used 904 vCPU-hours.", "These runs were for 6 cuts of its faces together."]}}